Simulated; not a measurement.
{"formula": "Ag2AuGeTe4", "space_group": "I-42m", "property": "Mössbauer parameters", "of": {"nucleus": "197Au"}, "method": {"name": "r²SCAN+rVV10", "program": "dft", "known_error": "Those of linear gold(I) were 11 to 38% too small, and those of square-planar gold(III) up to 1.9 mm/s off, most of all where the measured one is near zero."}, "notes": ["Spin–orbit coupling is left out, which can move the gradients at and beside Au and Te. In our tests it moved some heavy elements' by next to nothing, and Bi's in Bi₂Se₃ by over half."], "values": {"sites": {"Au": {"isomer_shift_mm_per_s": null, "quadrupole_splitting_mm_per_s": 0.51, "Vzz_1e21_V_per_m2": 4.79, "asymmetry": 0, "Vzz_axis": "along c"}}}, "structure": {"cell": {"a": 6.148, "c": 12.776}, "sites": [["Ag", "4d", 0, 0.5, 0.25], ["Au", "2a", 0, 0, 0], ["Ge", "2b", 0, 0, 0.5], ["Te", "8i", 0.2444, 0.2444, 0.3793]], "relaxed_in": "r²SCAN+rVV10", "starting_structure": "a calculated one from the Alexandria database"}, "ground_state": {"method": "r²SCAN+rVV10", "program": "dft", "energy_above_hull_meV_per_atom": 57, "magnetic_order": "none"}, "notes_on_the_results": {"notes": ["The parameters are for atoms at rest. Velocities are for the γ ray of 77.3 keV. The splitting has the sign of eQVzz, for the ground level's tabulated quadrupole moment Q of +547 mb (Stone, IAEA, INDC(NDS)-0833, 2021).", "At Au the isomer shift comes out as +0.06 mm/s.", "By Löwdin's projections in the DFT code, Au's d orbitals hold 9.74 electrons, and dxy + dx²−y² − (dxz + dyz)/2 − dz² is +0.01, with z along the axis of Vzz. These counts move charge from anions to cations, so they compare only between sites with like neighbours, and to about 0.03 electron. A positive imbalance makes Vzz more positive, but uneven p orbitals, which aren't counted, often outweigh it.", "The isomer shift is against a source in Pt, from the density at the nucleus by a straight line that is fitted to the measured shifts of 12 sites. It misses those by nearly a fifth of their range, so the shift isn't given as a value."]}, "run_times": {"this_property": ["r²SCAN+rVV10 single point with electric field gradients (8 atoms, 2,025 k-points): 81 s on 4 vCPUs (Intel Xeon).", "r²SCAN+rVV10 single point with electric field gradients on a coarser k-mesh as a check (8 atoms, 864 k-points): 1.9 min on 4 vCPUs (Intel Xeon).", "r²SCAN+rVV10 single point (8 atoms, 392 k-points): 45 s on 4 vCPUs (AMD EPYC).", "Together these used 16 vCPU-minutes."]}}